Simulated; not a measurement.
{"property": "binding energies and charge levels of a defect pair", "host": "diamond", "formula": "C", "space_group": "Fd-3m", "defect": "a vacancy of C next to an interstitial H", "symbol": "v_C–H_i", "method": "The defects' values and the gaps are calculated by DFT, and not measured. The main ones are the hybrid HSE06's, with r²SCAN's beside them where those were obtained. The program is the DFT code, a plane-wave PAW code, at 420 eV, with one mean-value k-point in each supercell. In every functional the cell is held at r²SCAN's lattice, and the host's sites and the distances between them are r²SCAN's. At each charge r²SCAN relaxed many starts in the small cell (sites, bonds made or broken, spins and random moves), and the best of those in the main cell. HSE06 then relaxed the best few at the charges that might be stable, with further starts where a carrier might settle on one atom. In the main cell the lowest states' energies add r²SCAN's change from that k-point to a 2×2×2 mesh. Charged cells have Kumagai and Oba's correction (Phys. Rev. B 89, 195205), by our own code, with the static permittivity. Band edges are the perfect crystal's in the same functional, a hybrid's from a coarse mesh plus r²SCAN's change to a fine one, and they aren't shifted to the measured gap. As a check of the size, r²SCAN's lowest structures were relaxed again in the large cell. There is no spin–orbit coupling, dispersion term or vibrational energy. Each run's spin is collinear and fixed. Open shells with no net spin were tried only on dangling bonds in a covalent crystal, or where some moments had turned over by themselves. Holes on separate anions were mostly tried only with parallel spins, so their net spin is undecided.", "known_error": "Against 60 measured levels of pairs, most of them in Si and none a deep one in an oxide, this method's HSE06 missed by 0.09 eV on average and by at most 0.42, so close levels or spins may be in the wrong order, and 14 of the 60 came out metastable or at or beyond a band's edge. Against 18 measured binding energies HSE06 missed by 0.21 eV on average and by at most 0.74, nearly always binding too strongly. Other functionals' values weren't checked against measurements. Levels in wide-gap oxides and nitrides are probably less sure, since they move with the share of exact exchange. The large cell moved about 95% of r²SCAN's levels and bindings by 0.09 eV or less, though it tends to move a layered host's further. Searching 61 defects again, with three times the random moves, found a lower state in HSE06 for 5 of them, by 0.2 to 0.5 eV, and at 7 of 183 stable charges.", "definitions": "The two parts are nearest neighbours of their kinds of site, and an interstitial lies beside its partner or on an atom beside it. A binding energy is the separate parts' energy less the pair's, so it's positive where they attract. At a fixed charge the parts share it in the cheapest way that their counted states allow, which may leave a hole (h⁺) or an electron (e⁻) to the crystal. At a given Fermi level each has its own stable charge, and electrons come and go at that level. A neutral defect is the lowest of its neutral state and its charged ones with their carriers given to the crystal, at the band's edge or self-trapped. Each charge has the lowest sites, shape and spin that were found for it, so a level may join states on unlike sites. Levels are thermodynamic. Stable charges, structures and unlabelled values are HSE06's. A level at or just beyond an edge is of a localised state, and may lie inside the real gap, above all where HSE06's is too narrow. Another functional's values are for the same charges, from its own valence band, and may lie outside its own gap. They're left out where no such state was obtained in it, or its lowest isn't counted. A state isn't counted if a carrier has over 30% of its weight spread on the far half of the atoms, so shallow, hydrogen-like levels are missing, and such a donor or acceptor shows as charged across the gap. Nor is one in which the host breaks down at an extreme charge, by joining its anions with more holes than the parts bring or by further atoms leaving their sites, though most that have a milder charge's shape do count, as do most pairs with v_O at +2. Such states weren't searched in full. A state's energy is its cell's less the perfect cell's, with its electrons exchanged at the valence band's top and no reservoir for its atoms. Its nearest atoms are in Å from its middle. An atom's moment is the spin in its share of the cell, which can be a neighbour's dangling bond's. A small v is a vacancy.", "notes_with_values_in_HSE06_unless_they_name_another_method": ["Some of these results are doubtful; see the notes after them."], "band_gap_eV": {"HSE06": 5.3, "r2SCAN": 4.36}, "binding_energies": {"at_fixed_charge": [{"reaction": "v_C(0) + H_i(+1) → v_C–H_i(+1)", "binding_eV": {"HSE06": 5.16, "r2SCAN": 5.13, "r2SCAN_in_the_large_cell": 5.13}}, {"reaction": "v_C(0) + H_i(0) → v_C–H_i(0)", "binding_eV": {"HSE06": 6.15, "r2SCAN": 5.89, "r2SCAN_in_the_large_cell": 5.88}}, {"reaction": "v_C(-1) + H_i(0) → v_C–H_i(-1)", "binding_eV": {"HSE06": 6.03, "r2SCAN": 5.79, "r2SCAN_in_the_large_cell": 5.77}}, {"reaction": "v_C(-1) + H_i(-1) → v_C–H_i(-2)", "binding_eV": {"HSE06": 5.52, "r2SCAN": 5.27, "r2SCAN_in_the_large_cell": 5.23}}, {"reaction": "v_C(-2) + H_i(-1) → v_C–H_i(-3)", "binding_eV": {"HSE06": 5.03, "r2SCAN": 4.75, "r2SCAN_in_the_large_cell": 4.69}}], "by_fermi_level_in_HSE06": [{"fermi_level": "the valence band's top", "reaction": "v_C(+2) + H_i(+1) + 2 e⁻ → v_C–H_i(+1)", "binding_eV": {"HSE06": 4.13}}, {"fermi_level": "mid-gap", "reaction": "v_C(-1) + H_i(0) → v_C–H_i(-1)", "binding_eV": {"HSE06": 6.03}}, {"fermi_level": "the conduction band's bottom", "reaction": "v_C(-2) + H_i(-1) → v_C–H_i(-3)", "binding_eV": {"HSE06": 5.03}}], "between_neutral_defects_in_HSE06": {"binding_eV": {"HSE06": 6.15}, "with_their_carriers_in_the_crystal": []}}, "stable_charges_in_HSE06": [1, 0, -1, -2, -3], "charge_transition_levels": [{"transition": "(+1/0)", "above_valence_band_eV": {"HSE06": 0.55, "r2SCAN": 0.2, "r2SCAN_in_the_large_cell": 0.2}, "below_conduction_band_in_HSE06_eV": 4.75}, {"transition": "(0/-1)", "above_valence_band_eV": {"HSE06": 2.36, "r2SCAN": 1.9, "r2SCAN_in_the_large_cell": 1.91}, "below_conduction_band_in_HSE06_eV": 2.95}, {"transition": "(-1/-2)", "above_valence_band_eV": {"HSE06": 4.44, "r2SCAN": 3.88, "r2SCAN_in_the_large_cell": 3.88}, "below_conduction_band_in_HSE06_eV": 0.87}, {"transition": "(-2/-3)", "above_valence_band_eV": {"HSE06": 5.28, "r2SCAN": 4.73, "r2SCAN_in_the_large_cell": 4.74}, "below_conduction_band_in_HSE06_eV": 0.03}], "parts_alone": {"v_C": {"stable_charges_in_HSE06": [2, 1, 0, -1, -2], "charge_transition_levels": [{"transition": "(+2/+1)", "above_valence_band_eV": {"HSE06": 0.28, "r2SCAN": -0.13, "r2SCAN_in_the_large_cell": -0.12}, "below_conduction_band_in_HSE06_eV": 5.02}, {"transition": "(+1/0)", "above_valence_band_eV": {"HSE06": 0.75, "r2SCAN": 0.38, "r2SCAN_in_the_large_cell": 0.4}, "below_conduction_band_in_HSE06_eV": 4.55}, {"transition": "(0/-1)", "above_valence_band_eV": {"HSE06": 2.24, "r2SCAN": 1.79, "r2SCAN_in_the_large_cell": 1.8}, "below_conduction_band_in_HSE06_eV": 3.06}, {"transition": "(-1/-2)", "above_valence_band_eV": {"HSE06": 4.79, "r2SCAN": 4.21, "r2SCAN_in_the_large_cell": 4.19}, "below_conduction_band_in_HSE06_eV": 0.52}]}, "H_i": {"stable_charges_in_HSE06": [1, 0, -1], "charge_transition_levels": [{"transition": "(+1/0)", "above_valence_band_eV": {"HSE06": 1.54, "r2SCAN": 0.97, "r2SCAN_in_the_large_cell": 0.95}, "below_conduction_band_in_HSE06_eV": 3.77}, {"transition": "(0/-1)", "above_valence_band_eV": {"HSE06": 3.93, "r2SCAN": 3.36, "r2SCAN_in_the_large_cell": 3.34}, "below_conduction_band_in_HSE06_eV": 1.38}]}}, "states": [{"method": "HSE06, with r²SCAN's change to the finer mesh in its energy", "charge": 3, "stable_for_fermi_levels_eV": null, "net_spin_μB": 0, "structure": "One H lies between the sites, with 1 C at 1.14 Å. A 4-fold site of C is empty, 0.50 Å from the H.", "energy_eV": {"HSE06": 241.948}, "of_which_Kumagai_Oba_correction_eV": 2.104}, {"method": "HSE06, with r²SCAN's change to the finer mesh in its energy", "charge": 2, "stable_for_fermi_levels_eV": null, "net_spin_μB": 1, "structure": "One H lies between the sites, with 1 C at 1.10 Å. A 4-fold site of C is empty, 0.56 Å from the H. Its largest moments, in μB, are 0.29 on C, 0.13 on C and 0.12 on C.", "energy_eV": {"HSE06": 240.802}, "of_which_Kumagai_Oba_correction_eV": 0.919}, {"method": "HSE06, with r²SCAN's change to the finer mesh in its energy", "charge": 1, "stable_for_fermi_levels_eV": [0.0, 0.55], "net_spin_μB": 0, "structure": "One H lies between the sites, with 1 C at 1.06 Å. A 4-fold site of C is empty, 0.62 Å from the H. Its largest moments, in μB, are 0.39 on C, -0.21 on C and -0.20 on C.", "energy_eV": {"HSE06": 240.304}, "of_which_Kumagai_Oba_correction_eV": 0.188, "nearest_atoms": ["H 0.18 -0.18 0.17", "C 0.79 -0.79 0.79", "C -1.18 1.18 0.77", "C -1.18 -0.78 -1.18", "C 0.78 1.19 -1.18", "C 1.63 -1.63 -0.15", "C -0.16 -1.62 1.63", "C 1.62 0.16 1.63"], "next_state_found": {"method": "HSE06", "higher_by_eV": {"HSE06": 0.31}, "net_spin_μB": 2, "structure": "One H lies between the sites, with 1 C at 1.11 Å. A 4-fold site of C is empty, 0.53 Å from the H. Its largest moments, in μB, are 0.61 on C, 0.55 on C, 0.15 on H and 0.10 on C."}}, {"method": "HSE06, with r²SCAN's change to the finer mesh in its energy", "charge": 0, "stable_for_fermi_levels_eV": [0.55, 2.36], "net_spin_μB": 1, "structure": "One H lies between the sites, with 1 C at 1.07 Å. A 4-fold site of C is empty, 0.59 Å from the H. Its largest moments, in μB, are 0.61 on C, 0.59 on C and -0.53 on C. With opposed moments it may be a broken-symmetry stand-in, in which case the true spin state and the gaps to other spins may differ.", "energy_eV": {"HSE06": 240.857}, "of_which_Kumagai_Oba_correction_eV": 0, "nearest_atoms": ["H 0.17 -0.16 0.18", "C 0.79 -0.79 0.79", "C -1.16 -0.79 -1.16", "C 0.80 1.13 -1.18", "C -1.18 1.13 0.80", "C 1.63 0.14 1.63", "C -0.16 -1.64 1.62", "C 1.62 -1.64 -0.16"], "next_state_found": {"method": "HSE06, with r²SCAN's change to the finer mesh in its energy", "higher_by_eV": {"HSE06": 0.28}, "net_spin_μB": 3, "structure": "One H lies between the sites, with 1 C at 1.11 Å. A 4-fold site of C is empty, 0.51 Å from the H. Its largest moments, in μB, are 0.65 on C, 0.64 on C, 0.64 on C, 0.21 on H and 0.11 on C."}}, {"method": "HSE06, with r²SCAN's change to the finer mesh in its energy", "charge": -1, "stable_for_fermi_levels_eV": [2.36, 4.44], "net_spin_μB": 2, "structure": "One H lies between the sites, with 1 C at 1.07 Å. A 4-fold site of C is empty, 0.60 Å from the H. Its largest moments, in μB, are 0.48 on C, 0.48 on C, 0.48 on C and 0.10 on H.", "energy_eV": {"HSE06": 243.215}, "of_which_Kumagai_Oba_correction_eV": 0.389, "nearest_atoms": ["H 0.17 -0.17 0.17", "C 0.79 -0.79 0.79", "C -1.14 1.14 0.76", "C -1.14 -0.76 -1.14", "C 0.76 1.14 -1.14", "C 1.63 -1.63 -0.15", "C 1.63 0.16 1.63", "C -0.16 -1.63 1.63"], "next_state_found": {"method": "HSE06, with r²SCAN's change to the finer mesh in its energy", "higher_by_eV": {"HSE06": 0.28}, "net_spin_μB": 0, "structure": "One H lies between the sites, with 1 C at 1.07 Å. A 4-fold site of C is empty, 0.59 Å from the H. Its largest moments, in μB, are 0.62 on C, -0.37 on C and -0.27 on C. With opposed moments it may be a broken-symmetry stand-in, in which case the true spin state and the gaps to other spins may differ."}}, {"method": "HSE06, with r²SCAN's change to the finer mesh in its energy", "charge": -2, "stable_for_fermi_levels_eV": [4.44, 5.28], "net_spin_μB": 1, "structure": "One H lies between the sites, with 1 C at 1.09 Å. A 4-fold site of C is empty, 0.57 Å from the H. Its largest moments, in μB, are 0.37 on C and 0.35 on C.", "energy_eV": {"HSE06": 247.654}, "of_which_Kumagai_Oba_correction_eV": 1.383, "nearest_atoms": ["H 0.14 -0.14 0.20", "C 0.81 -0.81 0.76", "C 0.80 1.07 -1.19", "C -1.08 -0.80 -1.19", "C -1.10 1.09 0.76", "C 1.65 0.12 1.60", "C -0.12 -1.65 1.60"]}, {"method": "HSE06, with r²SCAN's change to the finer mesh in its energy", "charge": -3, "stable_for_fermi_levels_eV": [5.28, 5.3], "net_spin_μB": 0, "structure": "One H lies between the sites, with 1 C at 1.11 Å. A 4-fold site of C is empty, 0.52 Å from the H.", "energy_eV": {"HSE06": 252.933}, "of_which_Kumagai_Oba_correction_eV": 2.968, "nearest_atoms": ["H 0.15 0.15 0.15", "C 0.79 0.79 0.79", "C 0.81 -1.11 -1.11", "C -1.11 0.82 -1.11", "C -1.11 -1.11 0.82", "C 1.64 1.64 -0.14", "C 1.64 -0.14 1.64", "C -0.14 1.64 1.64"]}], "search": {"charges_tried": [-5, -4, -3, -2, -1, 0, 1, 2, 3], "r2SCAN_relaxations_in_the_small_cell": 435, "r2SCAN_relaxations_in_the_main_cell": 35, "HSE06_relaxations": 18}, "host_crystal": {"lattice": "relaxed in r²SCAN", "primitive_cell_Å": ["0.0000 1.7800 -1.7800", "-1.7800 -1.7800 0.0000", "0.0000 1.7800 1.7800"], "atoms_Å": ["C -1.3350 0.4450 -1.3350", "C -0.4450 1.3350 1.3350"], "static_permittivity_in_r2SCAN_xx_yy_zz": [5.8, 5.8, 5.8], "supercells": {"small": {"atoms": 96, "nearest_image_Å": 8.7}, "main": {"atoms": 216, "nearest_image_Å": 10.7, "matrix": [[-3, 0, 3], [-3, 0, -3], [-3, -6, -3]], "k_point": [0.23, -0.23, -0.25]}, "large": {"atoms": 512, "nearest_image_Å": 14.2}}}, "notes_on_the_results": {"notes_with_values_in_HSE06_unless_they_name_another_method": ["v_C–H_i(-3) has a charge correction of 3.0 eV, so its energy is less sure.", "v_C(0) has another spin within 0.1 eV, so its spin is undecided."]}, "run_times": ["search of many r²SCAN relaxations, four at a time, in the small cell, 14 runs (95 to 97 atoms): 328 to 682 s each on 16 vCPUs (AMD EPYC).", "r²SCAN relaxation, in the main cell, 36 runs: 29 to 168 s each on 8 vCPUs (AMD EPYC).", "HSE06 band edges, in the primitive cell (2 atoms): 8 s on 32 vCPUs (AMD EPYC).", "r²SCAN band edges, in the primitive cell, 2 runs (2 atoms): 6 to 27 s each on 32 vCPUs (AMD EPYC).", "HSE06 relaxation, in the main cell, 19 runs: 4 to 13 s each on one H100.", "r²SCAN single point, in the main cell on 2×2×2 k-points, 18 runs: 36 to 114 s each on 16 vCPUs (AMD EPYC).", "r²SCAN single point, in the main cell, 9 runs: 29 to 100 s each on 8 vCPUs (AMD EPYC).", "r²SCAN relaxation, in the large cell: 44 s on 32 vCPUs (AMD EPYC).", "r²SCAN relaxation, in the large cell, 5 runs: 5 to 8 s each on one H100."]}